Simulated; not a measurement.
{"formula": "Mg6PtIn2", "space_group": "P-62m", "property": "relaxed structure and formation energy", "method": {"name": "r²SCAN", "program": "dft", "known_error": "On alloys and other crystals with few anions or none in our tests, it missed measured formation enthalpies by 0.05 eV per atom and volumes by 1.5% on average. Its competing phases and elements may have used any of our builds. Put on one zero, their energies agreed within 0.13 meV per atom in nine of ten, but about one magnetic run in fifty ended in another state."}, "notes": ["A learned potential took the relaxation's first steps, and DFT finished it. No distortion of lower symmetry was looked for, except any that an order of spins or orbitals brings, so the crystal may be unstable against one.", "The values with spin–orbit coupling rest on a further run, with no atom moved. All the others leave it out.", "The hull is built from a list of measured and predicted phases of these elements, in the same method. Most of those were relaxed by a learned potential and then loosely by DFT, which in a few left the potential's cell as it was.", "In our tests the cohesive energies of 22 transition metals missed by 0.4 eV per atom on average, and a compound carries its elements' errors in proportion.", "The states at the Fermi level are averaged over about 0.1 eV.", "A label such as Mg1 counts that element's sites, in the structure's order.", "The formation energy is relative to hcp Mg, fcc Pt and tetragonal In.", "Our list of phases has no other structure of this formula, so none was compared."], "structure": {"cell": {"a": 8.004, "c": 3.426}, "sites": [["Mg", "3f", 0.362, 0, 0], ["Mg", "3g", 0.7454, 0, 0.5], ["Pt", "1a", 0, 0, 0], ["In", "2d", "1/3", "2/3", 0.5]], "relaxed_in": "r²SCAN", "before_relaxation": {"source": "a calculated one from the Alexandria database", "space_group": "P-62m", "cell": {"a": 7.95, "c": 3.584}, "sites": [["Mg", "3f", 0.3642, 0, 0], ["Mg", "3g", 0.7479, 0, 0.5], ["Pt", "1a", 0, 0, 0], ["In", "2d", "1/3", "2/3", 0.5]]}}, "values": {"formation_energy_eV_per_atom": -0.354, "energy_above_hull_meV_per_atom": 0, "cohesive_energy_eV_per_atom": 2.66, "band_gap_eV": 0.0, "states_at_fermi_level_per_eV_per_atom": 0.35, "unenhanced_sommerfeld_coefficient_mJ_per_K2_per_mol_of_atoms": 0.82, "density_g_per_cm3": 4.98, "volume_Å3_per_atom": 21.12, "magnetic_order": "none", "formation_energy_with_spin_orbit_eV_per_atom": -0.349, "band_gap_with_spin_orbit_eV": 0.0, "states_at_fermi_level_with_spin_orbit_per_eV_per_atom": 0.35, "dimensions_of_bonding": 3, "is_polar": false, "nearest_neighbours_Å": {"Mg–Pt": 2.66, "Mg–In": 3.03}, "neighbours": {"Mg1": "1 Pt at 2.90 Å, 4 In at 3.08 Å and 8 Mg (4 at 3.09, 2 at 3.43 and 2 at 3.51 Å)", "Mg2": "2 Pt at 2.66 Å (80° apart), 2 In at 3.03 Å and 10 Mg at 3.09 to 3.53 Å", "Pt": "9 Mg (6 at 2.66 and 3 at 2.90 Å)", "In": "9 Mg (3 at 3.03 and 6 at 3.08 Å) and 2 In at 3.43 Å"}, "shortest_distances_of_other_pairs_Å": {"Pt–Pt": 3.43}, "lowest_mixture_of_other_formulas": [{"formula": "Mg2In", "space_group": "P-62m", "share_of_atoms": 0.556, "formation_energy_eV_per_atom": -0.13, "structure_is_from": "the Materials Project"}, {"formula": "Mg3Pt", "space_group": "P6_3cm", "share_of_atoms": 0.296, "formation_energy_eV_per_atom": -0.62, "structure_is_from": "the Materials Project"}, {"formula": "Mg2PtIn", "space_group": "P3m1", "share_of_atoms": 0.148, "formation_energy_eV_per_atom": -0.631, "structure_is_from": "our own calculations"}], "energy_above_that_mixture_meV_per_atom": -5}, "notes_on_the_results": {"notes": ["The relaxed crystal is itself among the listed phases, one from Alexandria.", "No lower state came from starting with parallel or opposed spins."]}, "run_times": {"relaxation_and_ground_state": ["The learned potential PET-MAD, first guess at the structure, which DFT may not use (9 atoms): 11 s on 4 vCPUs (AMD EPYC).", "r²SCAN single point, 9 runs: from 10 s (9 atoms, 250 k-points, light settings) to 44 s (18 atoms, 5×5×5 k-mesh, spin-polarised, light settings) on 4 vCPUs (AMD EPYC), summing to 3.3 min.", "r²SCAN single point (18 atoms, 180 k-points, spin-polarised, light settings): 28 s on 16 vCPUs (AMD EPYC).", "r²SCAN relaxation (9 atoms, 275 k-points, 5 steps): 23 s on 4 vCPUs (AMD EPYC).", "r²SCAN single point with band energies (9 atoms, 300 k-points, bands at 118 k-points): 11 s on 16 vCPUs (AMD EPYC).", "r²SCAN single point with density of states (9 atoms, 144 k-points, 1,152-point k-mesh for the density of states): 19 s on 4 vCPUs (AMD EPYC).", "r²SCAN+SOC single point with density of states (9 atoms, 144 k-points, 1,152-point k-mesh for the density of states): 24 s on 16 vCPUs (AMD EPYC).", "Together these used 33 vCPU-minutes."]}}